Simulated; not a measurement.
{"formula": "La8NiCu2", "space_group": "C2/m", "property": "plasma frequency and Fermi velocity", "method": {"name": "r²SCAN", "program": "The DFT code and BoltzTraP2 26.3.1", "known_error": "In our tests on 28 metals, its plasma frequencies missed the measured ones by 13% in the median and were mostly too high, most of all in the magnets Fe and FeSn, at 1.7 and 2.6 times the measured."}, "notes": ["BoltzTraP2 interpolated the bands from 3946 irreducible k-points. The sums over the Fermi surface are at 300 K, without spin–orbit coupling. The plasma frequency is Drude's, unscreened. All electrons are taken to have one mean free path λ, which isn't calculated. Correlations that make electrons heavier are left out."], "structure": {"cell": {"a": 18.563, "b": 5.111, "c": 6.921, "beta": 102.04}, "sites": [["La", "4i", 0.0861, 0, 0.4436], ["La", "4i", 0.1646, 0, -0.0299], ["La", "4i", 0.3007, 0, 0.6555], ["La", "4i", 0.4692, 0, 0.1986], ["Ni", "2a", 0, 0, 0], ["Cu", "4i", 0.3125, 0, 0.2522]], "relaxed_in": "r²SCAN", "starting_structure": "a calculated one from the Alexandria database"}, "values": {"plasma_frequency_eV": 2.41, "rms_fermi_velocity_1e5_m_per_s": 2.77, "resistivity_times_mean_free_path_1e-16_ohm_m2": 25.2, "lowest_plasma_frequency_eV": 1.83, "highest_plasma_frequency_eV": 2.78, "resistivity_times_mean_free_path_along_best_axis_1e-16_ohm_m2": 19.3, "resistivity_times_mean_free_path_along_worst_axis_1e-16_ohm_m2": 39.4}, "ground_state": {"method": "r²SCAN", "program": "dft", "energy_above_hull_meV_per_atom": 34, "magnetic_order": "none"}, "notes_on_the_results": {"notes": ["The plasma frequency is 2.78 eV along b, 2.51 at 21° from c and 1.83 at 11° from [101], with a root mean square of 2.41. On their own k-mesh, these sums have 0.84 states per eV and atom at the Fermi level.", "The resistivity times λ is 19.3 × 10⁻¹⁶ Ω m² along b, 23.8 at 19° from c and 39.4 at 19° from the normal to the bc plane, with a harmonic mean of 25.2."]}, "run_times": {"this_property": ["r²SCAN single point with band energies, 13 runs (11 atoms, 162 k-points): from 17 s (bands at 69 k-points) to 60 s (bands at 987 k-points) on 16 vCPUs (AMD EPYC), summing to 8.6 min.", "BoltzTraP2, band interpolation and Boltzmann transport, 4 runs (11 atoms): from 2 s (10 bands, 69 irreducible k-points) to 8 s (11 bands, 1,403 irreducible k-points) on 4 vCPUs (Intel Xeon), summing to 15 s.", "BoltzTraP2, band interpolation and Boltzmann transport (11 atoms, 11 bands, 3,946 irreducible k-points): 67 s on 32 vCPUs (AMD EPYC).", "Together these used 2.9 vCPU-hours."]}}